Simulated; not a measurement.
{"formula": "BaIn2P2", "space_group": "P6_3/mmc", "property": "band gap under pressure", "method": {"name": "r²SCAN+rVV10, from cells of slightly less and more volume with the shape and atoms relaxed, at 0 K", "program": "dft", "known_error": "In our tests of r²SCAN on nine mostly stiff crystals without moments, the gap's dE/d ln V was on average 1.0 eV from the measured one and its dE/dP 7 meV per GPa, though a soft crystal's error per GPa can be many times that."}, "caution": "The crystal's structure or ground state is in some doubt; see the notes after the results.", "values": {"gap_slope_with_pressure_meV_per_GPa": null, "gap_slope_with_log_volume_eV": null, "least_direct_gap_slope_with_log_volume_eV": -5.36, "hydrostatic_bulk_modulus_GPa": 55.5}, "structure": {"cell": {"a": 4.177, "c": 18.349}, "sites": [["Ba", "2a", 0, 0, 0], ["In", "4f", "1/3", "2/3", 0.1743], ["P", "4f", "1/3", "2/3", 0.6148]], "relaxed_in": "r²SCAN+rVV10", "starting_structure": "a guess, made by putting other elements into another crystal's structure, and relaxing or resizing it with learned potentials"}, "ground_state": {"method": "r²SCAN+rVV10", "program": "dft", "energy_above_hull_meV_per_atom": 6, "band_gap_eV": 0.56, "magnetic_order": "none"}, "notes_on_the_results": {"notes": ["With 2% less and more volume (steps of 0.02 in ln V), and the shape and atoms relaxed, the pressure changes by +1.16 and −1.06 GPa, which is a bulk modulus of 55.5 GPa. Each 1% of volume changes a by 0.35% and c by 0.30%.", "The r²SCAN+rVV10 gap changes by +1 meV when squeezed and by −105 meV when stretched. Those make no single slope, as the bottom of the conduction bands moves to another k-point when squeezed. The squeezed side alone gives a dE/d ln V of −0.04 eV and the stretched side −5.25, and neither counts as a result.", "The least direct gap changes by +109 meV when squeezed and by −105 meV when stretched, so its dE/d ln V is −5.36 eV and its dE/dP is 96.5 meV per GPa.", "The remaining notes are on the crystal's structure and ground state.", "The crystal lies 6 meV per atom above another structure of this formula, a measured one (COD 2017325) in space group P2_1/m.", "At its size, the gap in r²SCAN+rVV10 is typically 20 to 40% too narrow, by our tests, and can be under half the real one."]}, "run_times": {"this_property": ["r²SCAN+rVV10 relaxation in a fixed cell, 5 runs (10 atoms, 162 k-points): from 7 s (1 step) to 12 s (4 steps) on 16 vCPUs (AMD EPYC), summing to 51 s.", "r²SCAN+rVV10 single point with band energies, 3 runs (10 atoms, 128 k-points): from 9 s (bands at 27 k-points) to 10 s (bands at 26 k-points) on 4 vCPUs (AMD EPYC), summing to 28 s.", "Together these used 15 vCPU-minutes."]}}